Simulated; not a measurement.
{"property": "binding of a point defect to a dislocation", "host": "CdTe", "host_structure": "zinc-blende", "dislocation": "Frank partial of interstitial type", "burgers_vector": "1/3⟨111⟩, 3.79 Å long", "line": "⟨110⟩", "fault_plane": "{111}", "core": "Te core", "form": "a bonding that the learned potential proposed", "defect": "Se in place of Te", "series": ["Substitutes for Te, and its vacancy, at the Frank partial of interstitial type (Te core) in CdTe, by defect", "Se in place of Te at the dislocations of CdTe, by dislocation"], "definition": "The defect's energy in the perfect crystal less that at its best place found at the core, each over the same cell without it, so that a positive value means attraction. The defect is defined by the atoms added and removed, and may take any shape. The main value has the Fermi level at the middle of each method's own gap, and on each side the charge that HSE06 makes stable there, among those found. The cores' own bands keep their filling.", "cell": "A periodic cell of 624 atoms, 18.5 Å long along the line, has two straight dislocations of opposite sign, joined by a ribbon of extrinsic stacking fault. Each lies 24 Å from the nearest other, and the cell was strained to cancel its mean stress, except along the line. The two cores are chemically unlike, and can carry opposite charges, which shifts each one's electrostatic potential. One dislocation takes the defect.", "method": "Plane-wave PAW DFT in our DFT code, at 0 K, with no vibrations or spin–orbit coupling. Every run has a cutoff of 330 eV (the middle of its fade, and below the program's default for many elements), with our DFT code's larger frozen core for Cd and Te, and Gaussian smearing of 0.01 eV. r²SCAN relaxed the structures, at its own lattice. The values in HSE06 and a dielectric-dependent r²SCAN hybrid (13.3% exact exchange, which is 1/ε∞ in r²SCAN) are single points on those. Each supercell's energy follows our DFT code's search for lower electronic states, magnetic ones included. The reference is a perfect supercell of 576 atoms with the same length along the line. Forces are under 0.02 eV/Å, at the k-point (¼, ¼, ¼). Charged cells have Kumagai and Oba's correction, with r²SCAN's static permittivity (a mean of 10.7), and the two cells are aligned by the potential at the atoms farthest from the cores. A charge counts only where our own test finds its carriers bound to the defect, and not spread through the cell or along a core. A carrier that only a hybrid's own relaxation would trap is missed.", "search": "At the core the learned potential PET-MAD made 68 relaxations, from unlike sites and from random leaps. At each charge of the main search another learned potential relaxed 48 starts. DFT relaxed 25 structures: the lowest of those and some sites picked for their strain or bonding, and at other charges its own lowest and some with a bond opened. The perfect crystal was searched likewise, with 3 in DFT.", "known_errors": "This kind of calculation missed its small check against measurements. In Si, r²SCAN binds neutral O 44% and neutral B 90% more strongly than measured, and neutral Au 53% more weakly, though measurements average over sites. A weaker check of sites, mostly against images of nitride alloys, passed with 9 of 10: in eight cases in GaN, AlN and diamond (four from one experiment) r²SCAN puts the solute on the observed side of the core, as its size alone would, and in GaN it picks the dislocation that gathers more Al, but not the one that gathers more Mg. Binding energies in other hosts, and the charge levels, are unchecked. In 15 repeats, a cell with 1.8 times the atoms changed r²SCAN's binding by 0.025 eV (3%) on average, and by up to 0.08 eV (20%) for a charged dopant in GaAs. In 5, a longer line changed it by 0.016 eV (1%) on average. In 29 random cases, two searches from different seeds, one twice as wide and neither with exchanges of atoms, gave main values within 0.05 eV in 25. For a vacancy and an interstitial in SiC they differed by 0.6 and 0.7 eV (19 and 66%). In 6 cases the energy at some charge differed by over 0.1 eV, so the other charges and the levels are less sure. On 67 bindings in 14 semiconductors, r²SCAN in VASP differed by 0.024 eV (2%) on average, and at most by 0.18 eV (43%), for Cu in InP. That leaves out five in which VASP ended in another spin state, and those in which it gave no value. In 58 tests of r²SCAN, PBEsol and RPBE on small cells, these settings gave forces within 0.5% of those at 600 eV with the default cores.", "charge": {"at_the_core": 0, "in_the_perfect_crystal": 0}, "binding_energy_eV": {"r²SCAN": 0.2, "HSE06": 0.2, "dielectric-dependent r²SCAN hybrid": 0.21}, "agreement": "All find attraction. They span 0.01 eV, or 5% of their mean size.", "by_charge": {"+2": {"r²SCAN at the core": "leaves holes in a band", "r²SCAN in the perfect crystal": "leaves holes in a band"}, "0": {"r²SCAN at the core": "4 Cd at 2.62–2.70 Å, 0.0 μB", "r²SCAN in the perfect crystal": "4 Cd at 2.69 Å, 0.0 μB", "binding_eV": {"r²SCAN": 0.2, "HSE06": 0.2}}, "−1": {"r²SCAN at the core": "4 Cd at 2.64–2.68 Å, 1.0 μB, but not stable while the clean core is neutral, so the core itself may hold these carriers", "r²SCAN in the perfect crystal": "not calculated"}, "−2": {"r²SCAN at the core": "4 Cd at 2.64–2.69 Å, 0.0 μB, but not stable while the clean core is neutral, so the core itself may hold these carriers", "r²SCAN in the perfect crystal": "leaves electrons in a band"}}, "charge_levels": {"about": "Transitions between the charges that count, in eV above the perfect crystal's valence edge, so with no shallow, hydrogen-like ones. HSE06 has only the charges that r²SCAN makes stable, or nearly so, in or near its gap, at the core or in the crystal. The core's are given only within the window in which the clean core stays neutral, as judged by the clean array's bands and by opening or forming a bond to trap two carriers, with like trials of one.", "r²SCAN": {"crystal's_gap": 1.17, "in_the_perfect_crystal": "none found", "window": [0.27, 1.13], "at_the_core": "none found", "binding_eV_with_the_Fermi_level_at_the_window's_ends": [0.2, 0.22]}, "HSE06": {"crystal's_gap": 1.52, "in_the_perfect_crystal": "none found", "window": [0.33, 1.44], "at_the_core": "none found", "binding_eV_with_the_Fermi_level_at_the_window's_ends": [0.2, 0.22]}}, "by_place": {"about": "r²SCAN's binding at each unlike place that it relaxed, with the charge 0 there and in the perfect crystal.", "columns": ["x from the core's middle (Å)", "y", "the clean site's volume (% over the crystal's)", "nearest atoms", "binding (eV)"], "rows": [[-4.9, 0.7, -6.2, "4 Cd at 2.62–2.70 Å", 0.2], [-3.6, 4.4, -2.7, "4 Cd at 2.66–2.68 Å", 0.16], [-3.5, 4.5, -2.7, "4 Cd at 2.63–2.69 Å", 0.15], [-5.0, 0.6, -6.2, "4 Cd at 2.63–2.69 Å", 0.14], [-1.0, 1.0, 7.3, "1 Te + 2 Cd at 2.53–2.72 Å", 0.09], [-11.1, -10.8, 0.1, "4 Cd at 2.69–2.70 Å", 0.0, "between the dislocations"], [2.0, -1.8, 11.9, "3 Cd at 2.53–2.70 Å", -0.06], [0.3, 3.5, 20.8, "3 Cd at 2.60–2.66 Å", -0.06], [0.4, 3.9, 1.7, "1 Te + 3 Cd at 2.61–2.90 Å", -0.14], [-0.7, 1.6, 20.7, "2 Te + 1 Cd at 2.57–3.01 Å", -0.41]]}, "structures_in_r²SCAN": {"about": "Of the main states. Atoms are given in Å from the guest, with z along the line, and at the core y normal to {111}. The crystal's nearest neighbours are 2.84 Å apart. A Löwdin charge depends on its basis, and suits only a comparison of the two places.", "clean_core": {"period_ang": 9.27, "in_9.27_ang_of_line": {"rings_of_3_4_5_or_7_atoms": {"4": 1, "5": 2, "7": 1}, "atoms_without_their_four_usual_neighbours": {"Cd bonded to 3 Te": 1, "Te bonded to 1 Cd and 2 Te": 1, "Te bonded to 2 Cd and 1 Te": 1, "Te bonded to 3 Cd": 3, "Te bonded to 3 Cd and 1 Te": 1}}, "shortest_and_longest_bonds_ang": {"Cd–Te": [2.69, 3.06], "Te–Te": [2.75, 2.81]}, "least_and_greatest_bond_angle_deg": [78, 152]}, "at_the_core": {"ang_from_the_core's_middle": 4.9, "side": "the extra half-plane's (compressed)", "clean_site's_Voronoi_volume_percent_over_the_crystal's": -6.2, "clean_site's_neighbours": {"Cd": 4}, "electron's_potential_energy_at_the_clean_site_over_the_far_atoms'_eV": 0.12, "nearest_atoms": "4 Cd at 2.62–2.70 Å", "ang_off_its_site": 0.03, "host_atoms_that_moved_over_0.3_bonds": 0, "Lowdin_charge_e": -1.09, "moment_added_to_the_cell_muB": 0.0, "atoms": ["Se 0.00 0.00 0.00", "Cd 1.45 1.06 1.91", "Cd 1.17 0.89 -2.18", "Cd -2.48 0.96 0.07", "Cd 0.37 -2.67 0.14", "Te -3.63 0.02 -2.31", "Te -0.84 -3.62 -2.22", "Te 3.93 0.32 -1.89", "Te 4.26 0.67 0.82", "Te -3.71 0.00 2.39", "Te 3.03 -3.12 0.79", "Te 0.39 0.13 4.44", "Te 1.25 3.70 -2.19", "Te -0.96 -3.67 2.43", "Te -2.62 3.78 0.11", "Te 1.34 3.80 2.39", "Cd 0.02 4.76 0.10", "Te 0.38 0.14 -4.77", "Cd 3.85 -2.54 -1.74", "Cd -3.54 -2.80 -2.21"]}, "in_the_perfect_crystal": {"nearest_atoms": "4 Cd at 2.69 Å", "ang_off_its_site": 0.0, "host_atoms_that_moved_over_0.3_bonds": 0, "Lowdin_charge_e": -1.08, "moment_added_to_the_cell_muB": 0.0, "relaxation_volume_from_the_cell's_pressure_ang3": -14.0, "atoms": ["Se 0.00 0.00 0.00", "Cd 0.00 -2.69 0.00", "Cd 2.54 0.90 0.00", "Cd -1.27 0.89 2.20", "Cd -1.27 0.89 -2.20", "Te -1.32 3.74 2.30", "Te -1.32 3.74 -2.30", "Te 2.65 3.74 0.00", "Te -3.97 0.00 2.30", "Te -3.97 0.00 -2.30", "Te 3.97 0.00 2.29", "Te 3.97 0.00 -2.29", "Te 1.32 -3.75 2.29", "Te -2.65 -3.75 0.00", "Te 1.32 -3.75 -2.29", "Te 0.00 0.00 4.60", "Te 0.00 0.00 -4.60"]}}, "run_times": ["r²SCAN relaxation of the host alone in the dipole's cell, with a search for lower electronic states, in our DFT code (624 atoms): 90 s on one H100.", "a search of a defect's sites and shapes, with the learned potential PET-MAD, 2 runs (576 to 624 atoms): 108 to 270 s each on 16 vCPUs (AMD EPYC 9755, Intel Xeon).", "r²SCAN relaxation of the defect in the dipole's cell, with a search for lower electronic states, in our DFT code, 25 runs (624 atoms): 94 to 537 s each on one H100.", "relaxations with a learned potential, and not DFT, 7 runs (576 to 624 atoms): 4 to 9 s each on one shared H100.", "r²SCAN relaxation of the host after the guest has left, in the dipole's cell, with a search for lower electronic states, in our DFT code, 2 runs (624 atoms): 138 to 153 s each on one H100.", "HSE06 single point of the defect in the dipole's cell, with a search for lower electronic states, in our DFT code, 4 runs (624 atoms): 224 to 240 s each on one H100.", "HSE06 single point of the host alone in the dipole's cell, with a search for lower electronic states, in our DFT code (624 atoms): 216 s on one H100.", "r²SCAN relaxation of carriers that the clean core traps, in the dipole's cell, with a search for lower electronic states, in our DFT code, 10 runs (624 atoms): 137 to 560 s each on one H100.", "HSE06 single point of carriers that the clean core traps, in the dipole's cell, with a search for lower electronic states, in our DFT code, 3 runs (624 atoms): 194 to 217 s each on one H100.", "dielectric-dependent r²SCAN hybrid single point of the defect in the dipole's cell, with a search for lower electronic states, in our DFT code (624 atoms): 357 s on one H100.", "dielectric-dependent r²SCAN hybrid single point of the host alone in the dipole's cell, with a search for lower electronic states, in our DFT code (624 atoms): 301 s on one H100.", "r²SCAN relaxation of the host alone in the perfect supercell, with a search for lower electronic states, in our DFT code (576 atoms): 61 s on one H100.", "r²SCAN relaxation of the defect in the perfect supercell, with a search for lower electronic states, in our DFT code, 3 runs (576 atoms): 75 to 100 s each on one H100.", "HSE06 single point of the defect in the perfect supercell, with a search for lower electronic states, in our DFT code (576 atoms): 206 s on one H100.", "HSE06 single point of the host alone in the perfect supercell, with a search for lower electronic states, in our DFT code (576 atoms): 135 s on one H200.", "dielectric-dependent r²SCAN hybrid single point of the defect in the perfect supercell, with a search for lower electronic states, in our DFT code (576 atoms): 258 s on one H100.", "dielectric-dependent r²SCAN hybrid single point of the host alone in the perfect supercell, with a search for lower electronic states, in our DFT code (576 atoms): 201 s on one H200."]}